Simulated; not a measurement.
{"fragment": "Si2H6", "formula": "Si2H6", "covered_by": "F*, 18 in the cell, or 14.5 a nm²", "face": "tetragonal WSi₂(112)", "about": "Part of a network of reactions for the thermal atomic layer deposition of WSi2 on itself. The slab was cut from the crystal at rev-vdW-DF2's lattice (a = 3.226, c = 7.858 Å), and is 8.4 Å thick, with its lowest 57% of atoms held and Si outermost. In rev-vdW-DF2 it had the lowest surface energy of 19 endings of 9 low-index faces that aren't polar, each in its smallest cell, at chemical potentials midway between those of the film's equilibria with its two neighbouring solids. In rev-vdW-DF2's tests of this slab with Cl, CO and an adatom, a finer k-mesh than the energies' moved an energy of adsorption by up to 0.005 eV (0.3%), a wider cell (where the site was the same) by 0.04 eV (2.4%), and more held layers by 0.09 eV (5.5%), where the percentages are of those energies' mean size. Its outer atoms shift off their symmetric places, in patterns that lie within 0.02 eV a cell of one another. The film is taken to be this form of the crystal, though it may grow in another, or be amorphous.", "method": "Plane-wave PAW DFT in our DFT code. rev-vdW-DF2 made the structures and vibrations, from starts that learned potentials proposed, and r²SCAN+rVV10, optB88-vdW and RPBE are single points on those structures. optB88-vdW is close kin to rev-vdW-DF2, so their agreement shows little. RPBE has no dispersion, so it binds large fragments too weakly, to the slab and to each other. A star marks what is adsorbed. Energies are electronic, with no zero-point energy unless they say so. PET-MAD ran with D3 dispersion. The slab is W24Si60, with its lowest 48 atoms held, in a cell of 1.24 nm² by 27.5 Å, with a dipole correction. Its k-mesh is 2×2 shifted for structures and 3×3 for energies, which are extrapolated from a Gaussian smearing of 0.2 eV. Each energy had a search for lower electronic states. rev-vdW-DF2's also tested for a magnet, and the other methods have spin only where it found one. In a bond or a structure the slab's atoms are marked (s) and the layer's (l), and z is from the slab's highest atom under the layer alone. Atoms count as bonded within 1.22 times the sum of their covalent radii plus 0.1 Å, and hollows of different stacking aren't told apart. Wavenumbers are with the slab held still, so by the reduced mass the stretch of a bond to one of its atoms is too low, by up to about half where that atom is much the lighter. The layer is held still too, so the stretch of a heavy atom's bond to one of its light atoms can be several times too low. The layer's copies are spectators, and whatever the equation names is added to them. Every structure has that same count, which stay whole on the slab but are arranged anew, and its energy is taken against the layer alone, as its own search arranged it, which needn't be the lowest way. What is added can squeeze the spectators into the rest of a small cell, which can cost more than on a wide face at this coverage. Only a metal atom that is added, bare or in a complex, may bond to spectators, and not if one of its ligands is their like. Any other bond to one counts as another species, and so as another step. Whether such a layer would form, or last at a process's temperature, isn't tested here.", "the_layer_alone_in_rev-vdW-DF2": {"copies_by_their_bonds": {"F to 1 Si": 12, "F to 1 Si and 1 W": 4, "F to 2 Si": 2}, "it_rebuilds_the_face": "It moves atoms of the slab by up to about 1.5 Å."}, "known_errors": ["Against 9 binding energies of H, O and small molecules on Ru, Rh and Ir, derived from measurements, the mean absolute error was 0.33 eV (29% of the mean size) in rev-vdW-DF2, 0.49 (43%) in r²SCAN+rVV10, 0.33 (29%) in optB88-vdW and 0.29 (25%) in RPBE. In rev-vdW-DF2, all of them were too strong. RPBE's error is mostly that of NH₃ and two alkanes, which it binds too weakly or not at all. In rev-vdW-DF2, 7 differences between them of over 0.2 eV (0.61 on average) were 25% off, and 100% had the right sign. So rev-vdW-DF2 missed our pass mark (0.2 eV and 25%, with differences under 50% off and 85% right in sign). Trends between faces are barely tested. No measured case had a halogen, a precursor or a large ligand, or was on Mo or a compound.", "That check is of clean faces. Among spectators only two values were checked, water's binding among O on Ru and CO's barrier to burning among O on Rh (with 0.44 of a layer, against the measured 0.5), and the mean absolute error was 0.18 eV (20% of the mean size) in rev-vdW-DF2, 0.33 (37%) in r²SCAN+rVV10, 0.18 (21%) in optB88-vdW and 0.27 (30%) in RPBE. These are too few for a pass.", "A lower arrangement may exist. A fragment that is no step's reactant has seldom had such a start.", "Of 161 random states and tops on covered faces, a search twice as long from another seed found one lower by over 0.1 eV for 29 (18%), by 1.12 eV at most, and only a higher one for 25. It found one for 1 of the 2 that had none.", "In 14 random cases with no spin in the narrower cells, VASP's r²SCAN+rVV10 gave the saddles' heights over their two ends within 0.008 eV of this program's on average (1.0% of their mean size), and 0.04 eV at worst."], "search": "The learned potential PET-MAD relaxed 112 starts, and then 64 changes to the lowest. The starts brought the free molecule down onto the layer or into a hole in it, or took its poses from the clean face, so a lower form may lie behind a barrier. Some were set aside, as one of the slab's atoms left its site (10 starts). Another learned potential relaxed the lowest again. DFT relaxed 5 of the proposed structures.", "reaction": "Si2H6(g) → Si2H6*", "its_energy_eV": {"covered": {"rev-vdW-DF2": -0.31, "r²SCAN+rVV10": -0.33, "optB88-vdW": -0.44, "RPBE": 0.15, "range": "0.59 eV, 192% of their mean size (0.13 eV without RPBE)", "signs": "differ, but only by RPBE's"}, "clean": {"rev-vdW-DF2": -0.39, "r²SCAN+rVV10": -0.38, "optB88-vdW": -0.46, "RPBE": 0.2}}, "rise_from_the_clean_face_eV": {"rev-vdW-DF2": 0.08, "r²SCAN+rVV10": 0.06, "optB88-vdW": 0.03, "RPBE": -0.06, "range": "0.14 eV, of values near zero (0.05 eV without RPBE)", "signs": "differ, but only by RPBE's"}, "in_rev-vdW-DF2": {"bonded": "it lies clear of the slab", "bonded_on_the_clean_face": "no bond to the slab", "bonds_to_the_slab_Å": "none, and the nearest contact is 3.31 Å", "own_bonds_Å": {"Si1–H2": 1.49, "Si1–H3": 1.5, "Si1–H4": 1.49, "Si1–Si5": 2.35, "Si5–H6": 1.49, "Si5–H7": 1.49, "Si5–H8": 1.49}, "bader_charge_e": 0.04, "bader_charges_e": {"Si1": 1.9, "H2": -0.64, "H3": -0.65, "H4": -0.65, "Si5": 2.0, "H6": -0.65, "H7": -0.64, "H8": -0.63}, "work_function_eV": {"the_layer_alone": 6.47, "with_it": 6.42}, "wavenumbers_cm-1": "25 32 47 54 78 141 198 359 381 421 608 615 814 887 909 916 924 931 2145 2151 2153 2155 2164 2173", "to_the_nearest_spectators_Å": ["H3–F(l) 2.63", "H3–F(l) 2.73", "H8–F(l) 2.91"], "structure_Å": "Si1 0.00 0.00 3.05; H2 0.90 -1.15 3.35; H3 -0.24 0.01 1.57; H4 -1.32 -0.24 3.72; Si5 0.93 2.04 3.75; H6 1.12 2.00 5.23; H7 0.00 3.16 3.41; H8 2.25 2.27 3.09; F(l) -1.92 0.67 -0.34; F(l) -1.26 -1.67 -0.31; F(l) 3.48 2.60 0.47"}, "notes_on_the_results": {"doubts": ["Si2H6*, with the layer, moves an atom of the slab by about 1.49 Å, so it doesn't simply lie on the face as that was cut."]}, "run_times": ["a search for a fragment's layers with the learned potential PET-MAD (113 atoms): 4,293 s on 16 vCPUs (AMD EPYC).", "anneals by molecular dynamics, and relaxations with a learned potential, and not DFT (102 atoms): 101 s on one shared H100.", "relaxations with a learned potential, and not DFT, 2 runs (102 to 110 atoms): 2 to 4 s each on one shared H100.", "rev-vdW-DF2 relaxation of a slab in our DFT code, 10 runs (102 to 110 atoms): 96 to 628 s each on 16 vCPUs (AMD EPYC, Intel Xeon).", "rev-vdW-DF2 single point on a slab in our DFT code, with a search for lower electronic states, 6 runs (102 to 110 atoms): 28 to 890 s each on 16 vCPUs (AMD EPYC, Intel Xeon).", "a search for a fragment's poses with the learned potential PET-MAD (92 atoms): 310 s on 16 vCPUs (AMD EPYC).", "a search for a fragment's poses among spectators with the learned potential PET-MAD (110 atoms): 726 s on 16 vCPUs (AMD EPYC).", "r²SCAN+rVV10 single point on a slab in our DFT code, with a search for lower electronic states, 3 runs (102 to 110 atoms): 134 to 333 s each on 16 vCPUs (AMD EPYC, Intel Xeon).", "optB88-vdW single point on a slab in our DFT code, with a search for lower electronic states, 3 runs (102 to 110 atoms): 49 to 207 s each on 16 vCPUs (Intel Xeon).", "RPBE single point on a slab in our DFT code, with a search for lower electronic states, 3 runs (102 to 110 atoms): 51 to 108 s each on 16 vCPUs (Intel Xeon).", "rev-vdW-DF2 force constants of an adsorbate by finite differences in our DFT code, 2 runs (110 atoms): 279 to 363 s each on 16 vCPUs (AMD EPYC, Intel Xeon)."]}